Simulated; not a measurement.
{"formula": "Rb3MnF7", "space_group": "P4/mbm", "property": "effective masses", "method": {"name": "r²SCAN+U without spin–orbit coupling or phonons, as the bare bands' conductivity masses, averaged over each edge's carriers at 300 K", "program": "The DFT code and BoltzTraP2 26.3.1"}, "notes": ["A carrier's mass is the harmonic mean over directions.", "The distance to the next band is the least at one k-point, among the states within 0.1 eV of the edge.", "A density-of-states mass is that of one band with both spins which would hold as many carriers.", "The moments are held in their order, which a real crystal may have lost at 300 K. Another order, even of nearly the same energy, can halve or double a heavy mass.", "Values are capped at 50 mₑ. A heavier mass is only rough, and the interpolation's noise can make it far too light.", "These masses can depend strongly on the U, and with the same U two codes differed by a quarter in one of our tests. Real carriers in such a crystal may hop as small polarons, which are left out.", "The remaining notes are on the crystal's structure and ground state.", "In our tests on five chlorides and bromides, the gap in r²SCAN with a U was up to 1.5 eV too narrow. We have tested no fluoride, whose gap may be several eV too narrow.", "r²SCAN+U can choose the wrong magnetic order, or give one to a crystal that really has none."], "caution": "Some of these results are doubtful; see the notes after them.", "values": {"electron_mass_mₑ": 26, "electron_masses_by_direction_mₑ": {"in the ab plane": "over 50", "along c": 10}, "electron_density_of_states_mass_mₑ": 19, "effective_density_of_conduction_states_at_300_K_per_cm3": 2.1e+21, "conduction_bottom_at": "R", "distance_to_the_next_conduction_band_of_its_spin_eV": 0.0, "distance_to_the_conduction_bottom_of_the_other_spin_eV": 0.6, "hole_mass_mₑ": 5.4, "hole_masses_by_direction_mₑ": {"in the ab plane": 4.2, "along c": 12}, "hole_density_of_states_mass_mₑ": 21, "effective_density_of_valence_states_at_300_K_per_cm3": 2.5e+21, "valence_top_at": "Γ", "distance_to_the_next_valence_band_of_its_spin_eV": 0.0, "distance_to_the_valence_top_of_the_other_spin_eV": 0.0}, "structure": {"cell": {"a": 7.989, "c": 5.881}, "sites": [["Rb", "2a", 0, 0, 0], ["Rb", "4h", 0.1897, 0.6897, 0.5], ["Mn", "2d", 0, 0.5, 0], ["F", "2b", 0, 0, 0.5], ["F", "4g", 0.1601, 0.6601, 0], ["F", "8k", 0.3881, 0.8881, 0.2207]], "relaxed_in": "r²SCAN+U (U = 1.7 eV on Mn)", "starting_structure": "a measured one from the Crystallography Open Database"}, "ground_state": {"method": "r²SCAN+U", "program": "dft", "energy_above_hull_meV_per_atom": 0, "magnetic_order": "ferromagnetic", "kind_of_order_is_decided_in_this_method": false}, "notes_on_the_results": {"notes": ["Electrons, whose edge lies at R: 94 mₑ in the ab plane and 10.4 along c, with a harmonic mean of 25.6. Their density-of-states mass, that of one band with both spins which would hold as many carriers as all their valleys do, is 19.3 mₑ. Two bands of one spin meet at the edge. The other spin's edge lies about 0.60 eV higher.", "Two bands of one spin meet at the valence top.", "The remaining notes are on the crystal's structure and ground state.", "The magnetic order is undecided, since the lowest states are too close to rank with confidence."], "on_the_method": {"known_error": "We have no test on magnets or on bands as narrow as its electrons' and holes', whose masses depend strongly on the functional and the U, and whose real carriers often hop as small polarons."}}, "run_times": {"this_property": ["r²SCAN+U single point with band energies, 7 runs (22 atoms, 128 k-points, spin-polarised): from 14 s (bands at 2 k-points) to 85 s (bands at 320 k-points) on 16 vCPUs, summing to 5.2 min.", "BoltzTraP2, band interpolation and Boltzmann transport (22 atoms, 16 bands, 454 irreducible k-points): 12 s on 4 vCPUs (AMD EPYC).", "Together these used 83 vCPU-minutes."]}}